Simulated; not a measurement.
{"formula": "C24H12B2N4O4", "space_group": "P-1", "property": "effective masses", "method": {"name": "r²SCAN+rVV10 without spin–orbit coupling or phonons, as the bare bands' conductivity masses, averaged over each edge's carriers at 300 K", "program": "The DFT code and BoltzTraP2 26.3.1"}, "notes": ["A carrier's mass is the harmonic mean over directions.", "The distance to the next band is the least at one k-point, among the states within 0.1 eV of the edge.", "A density-of-states mass gives the effective density of states at 300 K, and can lie under the conductivity mass where a band isn't parabolic.", "Coordinates of k are in the reciprocal axes of the conventional cell."], "caution": "Some of these results are doubtful; see the notes after them.", "structure": {"cell": {"a": 7.057, "b": 8.482, "c": 9.047, "alpha": 68.12, "beta": 83.23, "gamma": 74.91}, "sites": [["C", "2i", 0.0145, 0.047, 0.2958], ["C", "2i", 0.0545, 0.8673, 0.3643], ["C", "2i", 0.0803, 0.3851, 0.8771], ["C", "2i", 0.1709, 0.1232, 0.2879], ["C", "2i", 0.2387, 0.7675, 0.4219], ["C", "2i", 0.2865, 0.3474, 0.8864], ["C", "2i", 0.2987, 0.0343, 0.9743], ["C", "2i", 0.3557, 0.0231, 0.3456], ["C", "2i", 0.3713, 0.4927, 0.8432], ["C", "2i", 0.3939, 0.1748, 0.9408], ["C", "2i", 0.3942, 0.8412, 0.414], ["C", "2i", 0.4, 0.8657, 0.0324], ["H", "2i", 0.1305, 0.8756, 0.7456], ["H", "2i", 0.1491, 0.264, 0.2363], ["H", "2i", 0.1439, 0.066, 0.9503], ["H", "2i", 0.3285, 0.7598, 0.0559], ["H", "2i", 0.4714, 0.089, 0.3359], ["H", "2i", 0.4634, 0.238, 0.54], ["B", "2i", 0.0416, 0.5911, 0.4686], ["O", "2i", 0.0707, 0.2414, 0.6072], ["O", "2i", 0.2324, 0.5945, 0.4881], ["N", "2i", 0.089, 0.5881, 0.1273], ["N", "2i", 0.436, 0.6145, 0.8059]], "relaxed_in": "r²SCAN+rVV10", "starting_structure": "a measured one from the Crystallography Open Database"}, "values": {"electron_mass_mₑ": 2.9, "electron_masses_by_direction_mₑ": {"at 3° from [1−10]": 1.2, "at 15° from [11−1]": 6.6, "at 13° from [101]": 25}, "electron_density_of_states_mass_mₑ": 5.9, "effective_density_of_conduction_states_at_300_K_per_cm3": 3.6e+20, "conduction_bottom_at": "near k = (−0.15, 0.29, 0.28)", "distance_to_the_next_conduction_band_eV": 2.75, "hole_mass_mₑ": 14, "hole_masses_by_direction_mₑ": {"at 18° from [110]": 6.9, "at 13° from [1−11]": 24, "at 10° from [1−1−1]": 44}, "hole_density_of_states_mass_mₑ": 12, "effective_density_of_valence_states_at_300_K_per_cm3": 1.1e+21, "valence_top_at": "near k = (0.14, 0.23, 0.24)", "distance_to_the_next_valence_band_eV": 0.18}, "ground_state": {"method": "r²SCAN+rVV10", "program": "dft", "energy_above_hull_meV_per_atom": 396, "magnetic_order": "none"}, "notes_on_the_results": {"notes": ["HSE06 puts the valence top at Γ, so the holes' masses may differ from these.", "The remaining notes are on the crystal's structure and ground state.", "Its volume ends 6% smaller than in the measured structure from which it began. The calculation leaves out thermal and zero-point expansion.", "In our tests on crystals of molecules, so narrow a gap in r²SCAN+rVV10 was typically 25 to 40% narrower than HSE06's, which may itself be too narrow."], "on_the_method": {"known_error": "We have no test on crystals of molecules or on bands as narrow as its holes', whose masses depend strongly on the functional, and whose real carriers often hop as small polarons."}}, "run_times": {"this_property": ["r²SCAN+rVV10 single point with band energies, 6 runs (46 atoms, 60 k-points): from 15 s (bands at 62 k-points) to 67 s (bands at 320 k-points) on 16 vCPUs, summing to 3.5 min.", "BoltzTraP2, band interpolation and Boltzmann transport (46 atoms, 3 bands, 573 irreducible k-points): 4 s on 4 vCPUs (Intel Xeon).", "Together these used 56 vCPU-minutes."]}}